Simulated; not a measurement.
{"formula": "TmOI", "space_group": "P4/nmm", "property": "point defect", "of": {"defect": "interstitial I"}, "method": {"name": "r²SCAN+rVV10 supercell at one k-point, searched from several starting structures in PBEsol, corrected for its size, and set against HSE06's band edges", "program": "VASP 6.6.1, with our DFT code for the band edges and the permittivity, and pydefect 0.10.1 for the correction"}, "notes": ["Charges from +1 to −1 were calculated, in a supercell of 48 atoms whose images lie 10.9 Å apart. There, at one mean-value k-point, away from Γ, VASP relaxed twelve defect structures with PBEsol, and then, with r²SCAN+rVV10, the best at each charge that the defect held. A relaxation stops, often at its first step in the second functional, once it is predicted to gain under 4 meV more in the first or 8 meV in the second, and that gain is counted. One that runs out of steps may have up to 50 meV left. The size correction (after Kumagai and Oba) uses a static permittivity of 5.8 to 15.6 by axis.", "I₂ and O₂ are taken as no richer than at 1000 K and 1 bar, and all else is at 0 K.", "The remaining notes are on the crystal's structure and ground state.", "Tm is calculated as trivalent, with its 4f electrons held in the core, so their moment and levels are left out. Its PAW file is pslibrary's, regenerated with an added f projector that was set by agreement with VASP.", "Tm's empty 4f level may really lie below the conduction band, and narrow the gap.", "The gap in r²SCAN+rVV10 is usually too narrow, unless a real 4f level lies inside it.", "With spin–orbit coupling a gap in r²SCAN+rVV10 is usually too narrow, so it needn't be nearer the real one than the gap without.", "The ground state's values with spin–orbit coupling are our DFT code's without it, plus the changes that VASP finds in r²SCAN, since our DFT code can't add it with our PAW files that hold 4f electrons in the core."], "caution": "Some of these results are doubtful; see the notes after them.", "structure": {"origin_choice": 2, "cell": {"a": 3.85, "c": 9.156}, "sites": [["Tm", "2c", 0.25, 0.25, 0.1155], ["O", "2a", 0.75, 0.25, 0], ["I", "2c", 0.25, 0.25, 0.6786]], "relaxed_in": "r²SCAN+rVV10", "starting_structure": "a measured one from the Crystallography Open Database"}, "values": {"host_band_gap_eV": 4.27, "stable_charges": [1, -1], "further_charges_may_be_stable": true, "transition_levels": [{"charges": "+1/-1", "above_valence_band_eV": 2.76, "below_conduction_band_eV": 1.51}], "formation_energy_with_fermi_level_at_valence_band_top_eV": {"+1": 1.44, "0": 4.27, "-1": 6.96}, "formation_energy_with_fermi_level_in_mid_gap_eV": 3.58, "growth_for_these_energies": {"favours_the_defect": "most", "chemical_potentials_from_elements_at_0_K_eV": {"I": -1.06}, "in_equilibrium_with": ["I₂ gas at 1000 K and 1 bar"]}, "opposite_growth": {"chemical_potentials_from_elements_at_0_K_eV": {"I": -2.5}, "in_equilibrium_with": ["elemental Tm", "solid Tm₂O₃ from the Materials Project"], "adds_to_formation_energy_eV": 1.44}, "capture_of_a_carrier": {"charge_before": -1, "captures": "hole", "zero_phonon_line_eV": 2.69, "relaxation_energy_eV": 1.59, "mean_phonon_energy_meV": null, "huang_rhys_factor": null, "classical_barrier_to_nonradiative_capture_eV": null, "emission_peak_if_radiative_eV": 1.1, "emission_width_at_300_K_eV": 0.68}}, "ground_state": {"method": "r²SCAN+rVV10", "program": "our DFT code", "energy_above_hull_meV_per_atom": 0, "magnetic_order_without_4f_moments": "none"}, "notes_on_the_results": {"notes": ["Aligned by the mean electrostatic potential, HSE06's valence-band top lies 0.34 eV below r²SCAN+rVV10's, and its conduction-band bottom 0.23 eV above r²SCAN+rVV10's, whose gap is 3.70 eV with the supercell's settings. These values leave out spin–orbit coupling, which narrows the ground state's gap by 0.22 eV. The 4f electrons of Tm are held in the core, so any band edge, level or trapping that they would bring is left out. Unless it is said below, a deep level stays put while those edges move, so its depth changes by that edge's shift.", "The level (+1/−1) takes more than one electron at once, but there the charge 0 lies 0.07 eV higher, so near that a negative U isn't shown.", "At a charge of −1, it has 1 Tm at 2.80 Å and 5 I at 3.04 to 3.30 Å. At a charge of +1, it has 4 I at 2.94 to 3.57 Å, 2 Tm at 3.06 Å and 1 O at 3.32 Å, and 2 I atoms have moved 1.0 to 1.2 Å away from it.", "The competing phases have Tm only as trivalent, so a real phase with another valence could raise the defect's least cost. From its element at 0 K, whatever else that would form, it costs 1.06 eV less.", "At a charge of −1 the defect can capture a hole from the valence-band top, which frees 2.69 eV. The atoms then rearrange, by 41.0 amu^½ Å in mass-weighted distance, and give 1.59 eV to phonons, so the emission peaks at 1.10 eV. Of that relaxation, 0.23 eV is the correction for the cell's size, mostly for the ions' polarisation beyond it. The motion and its forces are only those within the cell. An atom moves by 1.5 Å or more, so that distance is too long if a like site lies nearer. By the forces that set off that motion, the phonons' mean energy is 9 meV, and so the Huang–Rhys factor is 172. That makes the band 0.29 eV wide at half its height in the cold, and 0.68 eV at 300 K. The two states' parabolas cross 0.19 eV up, which is the classical barrier to capture without light. Any error in HSE06's gap passes into these energies. This capture is at the level (0/−1), 2.69 eV above the valence-band top and 1.59 eV below the conduction-band bottom. That isn't among the levels above, since the state at a charge of 0 misses being stable by 0.07 eV where it comes nearest. In that state, with one unpaired electron and 71% of the atoms' spin on three I, it has 2 Tm at 3.00 to 3.03 Å, 4 I at 3.01 to 3.58 Å and 1 O at 3.33 Å, and 2 I atoms have moved 1.1 to 1.2 Å away from it. One pair of parabolas doesn't describe so long a move, so the phonons' energy, the Huang–Rhys factor and the barrier can't be trusted. The hole is taken from its band's edge, though by this method it first traps itself in this crystal, by perhaps 0.25 eV, which would lower the zero-phonon line by as much. In our tests in GaN, this method's emission peaks were 0.15 to 0.9 eV too low.", "Not every starting structure settled in the search for a distortion that traps an electron at a charge of +1, so a lower state at a charge of 0 may have been missed.", "These further numbers aren't settled. At a charge of 0 the search for a trapped electron found one that is bound by 1.18 eV, but its atoms hadn't come to rest. The distortion that traps the electron costs 0.75 eV, so that its light would peak at 2.34 eV.", "Each charge's spin was chosen at a k-point that splits degenerate levels, and in PBEsol unless another came close there, so a higher one may be the true one. Only its likeliest places were calculated, so a lower one may have been missed. Only the nearest neighbours are listed, so longer bonds may be left out. HSE06 often makes so wide a gap too narrow, by a few tenths of an eV or, in the widest, by over 2 eV, so levels may lie further from one edge or both than is given, and one just inside the true gap may be missed. The edges' error also passes into the formation energies of charged states, and of those with a shallow or localised carrier.", "The remaining notes are on the crystal's structure and ground state.", "Learned potentials relaxed some other structures of this formula and put them higher, and DFT didn't calculate them, so one may still be lower.", "The ground state's band edges weren't searched for again with spin–orbit coupling, so its gap with that may be too wide."], "on_the_method": {"known_error": "This sort of defect wasn't checked systematically, but donors' levels deeper than 0.1 eV were 0.4 eV from measured ones on average, and anion vacancies' 0.6 eV; formation energies were 0.5 eV off for Schottky and Frenkel pairs, nearly all in halides, and a like calculation of neutral oxygen vacancies was 0.8 eV off."}}, "run_times": {"this_property": ["Our DFT code, r²SCAN single point, 2 runs (6 atoms): 8 s (294 k-points) and 10 s (72 k-points) on 4 vCPUs (Intel Xeon).", "Our DFT code, r²SCAN single point with band energies, 3 runs (6 atoms): from 6 s (72 k-points, bands at 13 k-points) to 8 s (72 k-points, bands at 65 k-points) on 4 vCPUs (Intel Xeon), summing to 20 s.", "Our DFT code, HSE06 single point with band energies (6 atoms, 36 k-points, bands at 1 k-point): 10 s on 16 vCPUs (AMD EPYC).", "Our DFT code, r²SCAN DFPT Γ-point phonons, permittivity and Born charges with their ground state (6 atoms, 72 k-points, 480-point k-mesh for the field's response in a reduced basis, 1,536-point k-mesh for the sum of the electric susceptibility): 11 min on 4 vCPUs (Intel Xeon).", "pydefect, finite-size charge corrections, 16 runs: 1 to 3 s each on 4 vCPUs (AMD EPYC), summing to 30 s.", "Its runs, timed or not, include those on the perfect crystal, and any on an element, but not those behind its hull of competing phases."]}}